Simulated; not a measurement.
{"formula": "Ba2LaPd4Sn3", "space_group": "P-4m2", "property": "orbital make-up of the electronic states", "method": {"name": "r²SCAN, with Löwdin's projections of the states", "program": "our DFT code", "known_error": "In our tests on 61 crystals, our DFT code and VASP agreed within 0.05 eV on a centre and 1 point on a share nine times in ten, but another choice of orbitals often changes a share by 10 to 60% of itself, and typically moves a centre by 0.1 eV, or by 0.3 for an early metal's d and 0.7 for a metal's p."}, "notes": ["Our DFT code projects the states on free atoms' orbitals, made orthogonal by Löwdin's method, and our own script averages over energy, so counts and shares are approximate.", "A shell's centre is the mean energy of the middle 80% of its filled states, over all its element's atoms, and its marks are the means around their 10% and 90% points. Its count includes its share of the bonds, so a formally empty shell has one too.", "Energies are from the Fermi level, and states are counted down to −12 eV, or −17 for Ba 5p, La 5d, Sn 5s and Sn 5p. A shell may have gaps between its marks, so its centre is a mean and needn't be a level. Weight in a distant band can pull a mark far out, and the centre too.", "Densities of states are of both spins, and are converged to about 5%, except beside narrow peaks and in dips. Those at the Fermi level are averaged over about 0.1 eV, so beside a steep edge they take in its tail.", "The rest of the states lies in shells that aren't named, such as most elements' outer s, or in no orbital, as between the atoms. Most metals' empty p shells aren't projected on, so their neighbours' counts and shares take in part of that weight.", "The empty d shell of Ba is projected on for the shares, and not for the counts.", "The d shells of Ba and La are wide enough to take in part of the neighbours' states, so their weight in the filled states and at the Fermi level can be too high.", "The f shell of La is empty in the free atom, so its count is mixed in from other states, and its weight in the filled states and at the Fermi level depends much on the projection.", "These states are calculated without spin–orbit coupling, which would split Ba 5p and Sn 5p."], "values": {"filled_shells": {"Ba 5p": {"electrons_per_atom": 5.9, "centre_eV": -13.75, "lower_mark_eV": -13.8, "upper_mark_eV": -13.4}, "La 5d": {"electrons_per_atom": 2.3, "centre_eV": -2.43, "lower_mark_eV": -5.8, "upper_mark_eV": -0.3}, "La 4f": {"electrons_per_atom": 0.2, "centre_eV": -2.19, "lower_mark_eV": -3.7, "upper_mark_eV": -0.3}, "Pd 4d": {"electrons_per_atom": 9.4, "centre_eV": -3.16, "lower_mark_eV": -4.0, "upper_mark_eV": -2.1}, "Sn 5s": {"electrons_per_atom": 1.5, "centre_eV": -7.42, "lower_mark_eV": -8.3, "upper_mark_eV": -2.9}, "Sn 5p": {"electrons_per_atom": 3.1, "centre_eV": -2.34, "lower_mark_eV": -4.3, "upper_mark_eV": -0.4}}, "states_at_the_fermi_level_per_eV_per_atom": 0.54, "mean_states_per_eV_per_atom_in_ranges_from_the_fermi_level": {"−1.5 to 0 eV": 0.53, "−0.3 to 0 eV": 0.58, "0 to 0.3 eV": 0.63, "0 to 1.5 eV": 0.52}, "shares_at_the_fermi_level_percent": {"Sn 5p": 37, "Ba 5d": 21, "Pd 4d": 16, "La 5d": 12, "Sn 5s": 2, "La 4f": 1, "the rest": 11}, "states_at_the_fermi_level_per_eV_per_atom_of_its_element": {"Ba 5d": 0.56, "La 5d": 0.64, "La 4f": 0.077, "Pd 4d": 0.22, "Sn 5s": 0.037, "Sn 5p": 0.67}}, "structure": {"cell": {"a": 4.806, "c": 11.185}, "sites": [["Ba", "2g", 0, 0.5, 0.2709], ["La", "1a", 0, 0, 0], ["Pd", "1c", 0.5, 0.5, 0.5], ["Pd", "1d", 0, 0, 0.5], ["Pd", "2g", 0, 0.5, 0.8553], ["Sn", "1b", 0.5, 0.5, 0], ["Sn", "2g", 0, 0.5, 0.6132]], "relaxed_in": "r²SCAN", "starting_structure": "a calculated one from the Alexandria database"}, "ground_state": {"method": "r²SCAN", "program": "our DFT code", "energy_above_hull_meV_per_atom": 58, "magnetic_order": "none"}, "notes_on_the_results": {"notes": ["Within 1.5 eV of the Fermi level the density of states, per eV and atom and averaged over about 0.1 eV, is highest (0.68) at −0.70 eV. It stays above half of that from −1.23 to +1.03 eV. Within 1.5 eV of the Fermi level it is lowest (0.24) at −1.35 eV."]}, "run_times": {"this_property": ["Our DFT code, r²SCAN single point with density of states, 2 runs (10 atoms, 256 k-points, 1,176-point k-mesh for the density of states): 42 to 55 s each on 16 vCPUs (AMD EPYC).", "Of these, the runs added for the analysis of the shells (methods run: r²SCAN) used 15 vCPU-minutes.", "Of these, the runs added for the analysis of the Fermi level (methods run: r²SCAN) used 11 vCPU-minutes.", "A calculation may also rest on runs that weren't added for it."]}}